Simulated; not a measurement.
{"formula": "Rb3Ti3P7S25", "space_group": "P6_3", "property": "vacancy", "of": {"defect": "Ti vacancy", "charge": 0}, "method": {"name": "r²SCAN+rVV10 supercell, relaxed in a fixed cell", "program": "dft", "known_error": "In 25 pure metals the vacancy's energy was 0.3 eV from the measured one on average and up to 1.1 eV off, and five vacancies other than O's in compounds with a gap were 0.2 to 1.1 eV too low; no alloy or metallic compound was checked, and of magnetic compounds only two oxides, whose O vacancies were 0.3 and 0.9 eV too high."}, "notes": ["Only the neutral defect was calculated, though in a crystal with a gap a charged one may cost less.", "The remaining notes are on the crystal's structure and ground state.", "The gap in r²SCAN+rVV10 is typically 20 to 30% too narrow, by our tests."], "structure": {"cell": {"a": 18.299, "c": 6.825}, "sites": [["Rb", "6c", 0.1222, 0.5161, 0], ["Ti", "6c", 0.082, 0.7734, 0.6086], ["P", "2b", "1/3", "2/3", 0.5024], ["P", "6c", 0.0632, 0.2588, 0.3896], ["P", "6c", 0.1308, 0.6374, 0.5053], ["S", "2b", "1/3", "2/3", 0.7875], ["S", "6c", 0.0629, 0.8198, 0.9222], ["S", "6c", 0.0673, 0.8704, 0.3979], ["S", "6c", 0.07, 0.3163, 0.1271], ["S", "6c", 0.0742, 0.6838, 0.3272], ["S", "6c", 0.085, 0.5151, 0.5074], ["S", "6c", 0.1181, 0.3471, 0.6039], ["S", "6c", 0.138, 0.6908, 0.772], ["S", "6c", 0.2542, 0.7028, 0.3604]], "relaxed_in": "r²SCAN+rVV10", "starting_structure": "a calculated one from the Open Quantum Materials Database"}, "values": {"formation_energy_with_its_atom_put_in_its_element_eV": null, "element_as": null, "change_of_net_moment_muB": null}, "ground_state": {"method": "r²SCAN+rVV10", "program": "dft", "energy_above_hull_meV_per_atom": 0, "magnetic_order": "none"}, "notes_on_the_results": {"notes": ["Its energy isn't settled. Of the 131 atoms over 5.1 Å away, it moves 3 by more than the 0.5 Å that is allowed. The largest such move is S's 0.54 Å, so the supercell may be too small for it, or the crystal unstable. In a supercell of 152 atoms that repeats every 13.7 Å, the calculation gave 6.48 eV for the vacancy, against ω-Ti (space group P6/mmm, lower in r²SCAN+rVV10 than its usual form). A lone vacancy's energy in this crystal may be very different, so nothing here counts as a value. A learned potential (PET-OMat) gave DFT its first guess. Ten further starting structures for DFT had a new bond or two between the vacancy's anions, or one anion moved into the empty site. Those gave no clearly lower form."]}, "run_times": {"this_property": ["Choice of a supercell: 2 s on 16 vCPUs (AMD EPYC).", "The learned potential PET-OMat, relaxations of a supercell with a vacancy (151 atoms, 1 defect position): 5.3 min on 16 vCPUs (AMD EPYC).", "r²SCAN+rVV10 relaxation in a fixed cell, 14 runs (2 k-points): from 55 s (152 atoms, 9 steps) to 4.1 min (151 atoms, 28 steps) on 16 vCPUs (AMD EPYC), summing to 32 min.", "r²SCAN+rVV10 single point, 31 runs: from 15 s (76 atoms, 4 k-points) to 3.3 min (151 atoms, 2×2×2 k-mesh) on 16 vCPUs, summing to 33 min.", "Together these used 19 vCPU-hours.", "Its runs, timed or not, include those on the perfect crystal, but not any shared ones behind its element's energy."]}}